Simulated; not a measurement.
{"formula": "CsHgInF6", "space_group": "Imma", "property": "orbital make-up of the electronic states", "method": {"name": "r²SCAN, with Löwdin's projections of the states", "program": "our DFT code", "known_error": "In our tests on 61 crystals, our DFT code and VASP agreed within 0.05 eV on a centre and 1 point on a share nine times in ten, but another choice of orbitals often changes a share by 10 to 60% of itself, and typically moves a centre by 0.1 eV, or by 0.3 for an early metal's d and 0.7 for a metal's p."}, "notes": ["Our DFT code projects the states on free atoms' orbitals, made orthogonal by Löwdin's method, and our own script averages over energy, so counts and shares are approximate.", "A shell's centre is the mean energy of the middle 80% of its filled states, over all its element's atoms, and its marks are the means around their 10% and 90% points. Its count includes its share of the bonds, so a formally empty shell has one too.", "What a shell has below the lowest energy that is counted, as in the 2s bands of N, O and F, is left out, so its count can be short.", "Energies are from the valence-band top, and states are counted down to −12 eV, or −17 for Cs 5p, Hg 5d and In 5s. A shell may have gaps between its marks, so its centre is a mean and needn't be a level. Weight in a distant band can pull a mark far out, and the centre too.", "The shares of the highest filled and the lowest empty state are means over any states that are degenerate with them. Those within 0.3 eV can differ, since a flatter band nearby can outweigh that state.", "The empty d shell of Cs isn't projected on, so the other atoms' shares take in part of that weight.", "These states are calculated without spin–orbit coupling, which would split Cs 5p, Hg 5d and In 5p.", "The remaining notes are on the crystal's structure and ground state.", "The gap of a halide in r²SCAN is typically 25 to 35% too narrow, by our tests.", "With spin–orbit coupling a gap in r²SCAN is usually too narrow, so it needn't be nearer the real one than the gap without."], "caution": "Some of these results are doubtful; see the notes after them.", "structure": {"cell": {"a": 7.642, "b": 8.204, "c": 11.109}, "sites": [["Cs", "4e", 0, 0.25, 0.6362], ["Hg", "4c", 0.25, 0.25, 0.25], ["In", "4a", 0, 0, 0], ["F", "4e", 0, 0.25, 0.3502], ["F", "4e", 0, 0.25, 0.9688], ["F", "16j", 0.1917, 0.0188, 0.1297]], "relaxed_in": "r²SCAN", "starting_structure": "a calculated one from the Alexandria database"}, "values": {"filled_shells": {"Cs 5p": {"electrons_per_atom": 6.0, "centre_eV": -5.84, "lower_mark_eV": -6.0, "upper_mark_eV": -5.5}, "Hg 5d": {"electrons_per_atom": 9.9, "centre_eV": -3.9, "lower_mark_eV": -5.1, "upper_mark_eV": -1.1}, "In 5s": {"electrons_per_atom": 0.4, "centre_eV": -5.37, "lower_mark_eV": -6.0, "upper_mark_eV": -3.2}, "In 5p": {"electrons_per_atom": 0.5, "centre_eV": -3.71, "lower_mark_eV": -5.4, "upper_mark_eV": -2.2}, "F 2p": {"electrons_per_atom": 5.6, "centre_eV": -2.56, "lower_mark_eV": -4.7, "upper_mark_eV": -1.3}}, "shares_within_0.3_eV_of_the_valence_band_top_percent": {"F 2p": 62, "Hg 5d": 34, "the rest": 3}, "shares_within_0.3_eV_of_the_conduction_band_bottom_percent": {"F 2p": 15, "In 5s": 10, "In 5p": 1, "Hg 5d": 1, "the rest": 73}, "shares_of_the_highest_filled_state_percent": {"F 2p": 63, "Hg 5d": 34, "the rest": 3}, "shares_of_the_lowest_empty_state_percent": {"F 2p": 13, "In 5s": 11, "Hg 5d": 1, "the rest": 75}}, "ground_state": {"method": "r²SCAN", "program": "our DFT code", "energy_above_hull_meV_per_atom": 27, "magnetic_order": "none"}, "notes_on_the_results": {"notes": ["The highest energy at which Cs 5p holds most of the states is −5.73 eV, with no empty range between that and the next filled states.", "The rest of the states lies in shells that aren't named, such as most elements' outer s, or in no orbital, as between the atoms. At the conduction-band bottom it is so large that the named shells are a poor description. Most metals' empty p shells aren't projected on, so their neighbours' counts and shares take in part of that weight."]}, "run_times": {"this_property": ["Our DFT code, r²SCAN single point with density of states (18 atoms, 5×5×5 k-mesh, 10×10×10 k-mesh for the density of states): 35 s on 16 vCPUs (AMD EPYC)."]}}